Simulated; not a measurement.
{"formula": "GaAlS3", "space_group": "Cc", "property": "band gap", "method": {"name": "HSE06, without phonons or spin–orbit coupling, but for the values that name the coupling", "program": "dft", "known_error": "In our tests on 150 semiconductors to which it gave 1 to 4 eV, HSE06 missed the measured gap by 0.3 eV on average, and was up to about 1 eV too narrow in ionic ones."}, "notes": ["Coordinates of k are in the reciprocal axes of the conventional cell."], "caution": "The crystal's structure or ground state is in some doubt; see the notes after the results.", "values": {"band_gap_eV": 3.36, "gap_type": "direct", "valence_top_at": "Γ", "conduction_bottom_at": "Γ", "least_direct_gap_eV": 3.36, "band_gap_with_spin_orbit_eV": 3.36}, "structure": {"cell": {"a": 11.277, "b": 6.476, "c": 7.04, "beta": 121.31}, "sites": [["Ga", "4a", 0, 0.0996, 0], ["Al", "4a", 0.1583, 0.4325, 0.4885], ["S", "4a", 0.127, 0.09, 0.3844], ["S", "4a", 0.2933, 0.4208, 0.8701], ["S", "4a", 0.4588, 0.0887, 0.3562]], "relaxed_in": "r²SCAN", "starting_structure": "a calculated one, made by putting other elements into a structure from the Materials Project or the Crystallography Open Database and relaxing it with the learned potential PET-OMat"}, "ground_state": {"method": "r²SCAN", "program": "dft", "energy_above_hull_meV_per_atom": 10, "band_gap_eV": 2.76, "magnetic_order": "none"}, "notes_on_the_results": {"notes": ["The valence bands are as high at a point near k = (0, 0.22, 0), to within 0.01 eV.", "Spin–orbit coupling doesn't change the gap in r²SCAN on this structure, and so is taken not to change HSE06's.", "The remaining notes are on the crystal's structure and ground state.", "The crystal lies 10 meV per atom above another structure of this formula, one built by analogy with a form of GaCrSe₃, in space group Pnma."]}, "run_times": {"this_property": ["HSE06 single point with band energies (10 atoms, 48 k-points, bands at 7 k-points): 48 s on 16 vCPUs (Intel Xeon).", "r²SCAN+SOC single point with band energies (10 atoms, 48 k-points, with a search for the band edges over many further k-points): 28 s on 16 vCPUs (AMD EPYC).", "Together these used 20 vCPU-minutes.", "Of these, the runs added for a study of the band edges with spin–orbit coupling (methods run: r²SCAN+SOC) used 7.5 vCPU-minutes.", "A calculation may also rest on runs that weren't added for it."]}}